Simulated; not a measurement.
{"formula": "Na2MgPaS4", "space_group": "P2/m", "property": "band gap", "method": {"name": "HSE06, without phonons or spin–orbit coupling", "program": "dft", "known_error": "We have no test on such magnets, and in our tests on four magnetic dioxides of actinides HSE06 missed the measured gap by 0.3 eV on average."}, "notes": ["Whether the gap is direct is judged in the zone of the magnetic cell, which is twice as large as the crystal's primitive cell and folds its bands.", "HSE06 with spin–orbit coupling isn't set up here for magnets.", "Spin–orbit coupling, which is left out, splits a partly filled f shell, and may change this gap markedly.", "The remaining notes are on the crystal's structure and ground state.", "Few compounds of Pa have been made, so a missing competing phase is likelier than usual.", "A partly filled 5f shell has several states in r²SCAN, and a calculation can end in one that is up to 0.1 eV per atom above the lowest, with another gap and another ranking of the magnetic orders.", "r²SCAN puts the filled 5f levels of protactinium too high and the empty ones too low, so the real gap may be much wider than r²SCAN's.", "r²SCAN can choose the wrong magnetic order, or give one to a crystal that really has none."], "caution": "Some of these results are doubtful; see the notes after them.", "structure": {"cell": {"a": 6.706, "b": 3.876, "c": 7.025, "beta": 108.33}, "sites": [["Na", "1a", 0, 0, 0], ["Na", "1e", 0.5, 0.5, 0], ["Mg", "1f", 0, 0.5, 0.5], ["Pa", "1g", 0.5, 0, 0.5], ["S", "2m", 0.2353, 0, 0.7177], ["S", "2n", 0.2495, 0.5, 0.2663]], "relaxed_in": "r²SCAN", "starting_structure": "a calculated one from the Alexandria database"}, "values": {"band_gap_eV": 1.53, "gap_type": "indirect", "least_direct_gap_eV": 1.83, "band_gap_with_spin_orbit_eV": null, "sizes_of_the_largest_moments_within_atomic_spheres_μB": {"Pa": 0.9}}, "ground_state": {"method": "r²SCAN", "program": "dft", "energy_above_hull_meV_per_atom": 36, "band_gap_eV": 0.05, "band_gap_with_spin_orbit_eV": 0.0, "magnetic_order": "antiferromagnetic", "kind_of_order_is_decided_in_this_method": false}, "notes_on_the_results": {"notes": ["HSE06's state is the lower of two that were found with the d or f orbitals filled differently, by 11 meV per atom.", "The remaining notes are on the crystal's structure and ground state.", "The ground state's moments on protactinium are the spins alone, without the orbital moments that spin–orbit coupling brings. The real moments on protactinium, and their order, may be quite different, or they may vanish.", "The magnetic order is undecided, since the lowest states are too close to rank with confidence."]}, "run_times": {"this_property": ["HSE06 single point with band energies, 3 runs (16 atoms, 30 k-points, spin-polarised): from 6.6 min (bands at 6 k-points) to 10 min (bands at 8 k-points) on 16 vCPUs (Intel Xeon), summing to 24 min.", "PBEsol+U single point, 2 runs (16 atoms, 8 k-points, spin-polarised): 10 to 28 s each on 4 vCPUs (Intel Xeon).", "PBEsol+U search for the lowest filling of the orbitals (16 atoms, 8 k-points, spin-polarised, light settings): 2.9 min on 4 vCPUs (Intel Xeon).", "Together these used 6.7 vCPU-hours."]}}